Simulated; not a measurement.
{"formula": "Sr2MgAg3Sb4", "space_group": "P-4m2", "property": "optical response and colour of a metal", "method": {"name": "r²SCAN+rVV10", "program": "dft", "known_error": "In our tests on 21 metals, its reflectance near 633 nm missed the measured one by 4 percentage points in the median, but by 19 to 28 in copper, TiN and AuAl₂, and in an earlier test by 38 in VN."}, "notes": ["The spectrum is that of independent particles, without local fields or spin–orbit coupling. The free electrons' damping isn't calculated, but taken as 0.1 eV. The transitions between bands are smeared by 0.1 eV, and their lifetimes, which would smooth peaks and dips, are left out.", "A reflectance is a flat surface's at normal incidence, and the colour is that of its mirror reflection in daylight. They and ε are means over polarisations. The film is free-standing and has that mean ε, and the sunlight is AM1.5G. The sphere is far smaller than the wavelength, and a value for a range is a mean over photon energy.", "r²SCAN+rVV10 puts the filled d bands of Ag too high, so any transitions from them begin too low, in a true metal by some tenths of an eV.", "The lowest plasmon is taken as the first energy at which ε₁ rises through zero with an ε₂ under 2, or under 5 if that zero is sharp. The strongest peak of energy loss can lie far higher. Over 8 eV ε₁ often grazes zero, so the plasmon can be many eV wide, and another zero could have counted. Its energy hasn't been tested against measurement."], "values": {"unscreened_plasma_energy_of_free_electrons_eV": 4.32, "least_unscreened_plasma_energy_over_polarisations_eV": 0.35, "polarisation_of_plasmon_and_onset": "across c", "lowest_plasmon_eV": 11.94, "interband_onset_eV": null, "reflectance_percent": {"450 nm": 42, "550 nm": 42, "633 nm": 35, "650 nm": 34}, "permittivity_at_633_nm": {"ε1": 13, "ε2": 7.3}, "interband_ε2": {"0.5 eV": 1.9, "0.75 eV": 2.9, "1 eV": 3.3, "1.25 eV": 3.1, "1.5 eV": 3.9, "2 eV": 7.9, "3 eV": 17, "5 eV": 6.4}, "colour_CIELAB": {"L*": 70, "a*": -4, "b*": -3, "C*": 5}, "sunlight_absorbed_by_an_opaque_piece_percent": 53, "daylight_through_a_10_nm_film_percent": 31, "width_of_hyperbolic_range_eV": 0.98, "absorption_of_a_small_sphere_in_water_um2_per_um3": {"400 to 700 nm": 10, "700 to 1350 nm": 11}, "mean_interband_ε2_from_800_to_2500_nm": 3.0}, "structure": {"cell": {"a": 4.729, "c": 11.802}, "sites": [["Sr", "2g", 0, 0.5, 0.2629], ["Mg", "1a", 0, 0, 0], ["Ag", "1b", 0.5, 0.5, 0], ["Ag", "2g", 0, 0.5, 0.6342], ["Sb", "1c", 0.5, 0.5, 0.5], ["Sb", "1d", 0, 0, 0.5], ["Sb", "2g", 0, 0.5, 0.8613]], "relaxed_in": "r²SCAN+rVV10", "starting_structure": "a calculated one from the Alexandria database"}, "ground_state": {"method": "r²SCAN+rVV10", "program": "dft", "energy_above_hull_meV_per_atom": 51, "magnetic_order": "none"}, "notes_on_the_results": {"notes": ["The free electrons' plasma energy is 4.32 eV (5.3 across c and 0.4 along c). The plasmon is given for light polarised across c, where the crystal conducts best. That polarisation's ε₁ first rises through zero at 1.46 eV, but with an ε₂ of 4.6 that is too damped to count as a plasmon. With such a loss a zero counts only if its width is under a fifth of its energy, and this one's width is 0.42 eV. The lowest zero that is sharp, or has little loss, is the plasmon at 11.94 eV.", "Up to 8 eV, the mean ε₂ of the transitions between bands has a local peak of 18 at 3.1 eV. For light polarised across c, the ε₂ of the transitions between bands is already over 1 at 0.3 eV, the lowest energy that is looked at, so no onset is given. A clear window, in which it stays under 1 just above the plasmon, is looked for only where the plasmon lies under 5 eV.", "At 633 nm, by axis, ε is 7.4 + 6.6i across c and 24 + 8.8i along c. Depending on the polarisation, it reflects 30% across c and 45% along c, a contrast of 15 points.", "Between 0.5 and 5 eV, a small sphere of it in water absorbs with its most prominent peak at 1.33 eV, where its cross-section for each volume is 21 μm² per μm³ and ε is −3.1 + 4.5i for the polarisation that absorbs most. By 5 eV that cross-section has risen further, to 83. The sphere's plasmon needs ε₁ near −3.5 and a small ε₂.", "From 0.3 eV, the lowest energy that is looked at, to 1.28 eV the crystal is hyperbolic: ε₁ is negative for one polarisation and positive for another, and in both larger in size than ε₂. The loss matters least at 0.59 eV, where ε is −67 + 16i across c and 17 + 0.99i along c. Its upper end is set by the negative ε₁, and just beyond it ε is −4.2 + 4.5i across c."]}, "run_times": {"this_property": ["r²SCAN+rVV10 single point with independent-particle optics (10 atoms, 256 k-points, 128-point k-mesh for the optics, 158 bands, k·p interpolation between the k-points): 1.8 min on 4 vCPUs (AMD EPYC)."]}}